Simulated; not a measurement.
{"formula": "InAlS2", "space_group": "C2/m", "property": "spin–orbit splittings at the band edges", "method": {"name": "r²SCAN with spin–orbit coupling", "program": "dft", "known_error": "In our tests on 11 semiconductors with no atom heavier than tellurium, r²SCAN's split-off energies were typically 5% under the measured ones (in Carrier and Wei, arXiv:cond-mat/0403409), while its gaps are usually too narrow, and its spin splittings have had only one test against measurement (Sakano et al., arXiv:1205.3005)."}, "notes": ["The bands, and so the gap, were made self-consistent with spin–orbit coupling, with no atom moved.", "The crystal has an inversion, which with time reversal keeps every level twofold, so no band's spins are split.", "Coordinates of k are in the reciprocal axes of the conventional cell."], "caution": "The crystal's structure or ground state is in some doubt; see the notes after the results.", "structure": {"cell": {"a": 6.123, "b": 12.305, "c": 5.89, "beta": 119.08}, "sites": [["In", "4g", 0, 0.1948, 0], ["Al", "4i", 0.4801, 0, 0.736], ["S", "4h", 0, 0.3599, 0.5], ["S", "4i", 0.1812, 0, 0.8548]], "relaxed_in": "r²SCAN+rVV10", "starting_structure": "a calculated one from the Alexandria database"}, "values": {"r²SCAN_gap_without_the_coupling_eV": 0.79, "r²SCAN_gap_with_the_coupling_eV": 0.77, "valence_top_at": "zone-boundary point k = (0, 0, 0.5)", "conduction_bottom_at": "zone-boundary point k = (0, 1, 0.5)", "valence_spin_splitting_meV": 0, "valence_spin_splitting_coefficient_α_eV_Å": 0, "conduction_spin_splitting_meV": 0, "conduction_spin_splitting_coefficient_α_eV_Å": 0}, "ground_state": {"method": "r²SCAN+rVV10", "program": "dft", "energy_above_hull_meV_per_atom": 78, "magnetic_order": "none"}, "notes_on_the_results": {"notes": ["Without the coupling, neither edge is a threefold level that lies clear of the other bands, so no split-off energy is given.", "The remaining notes are on the crystal's structure and ground state.", "The crystal's relaxation began in space group P-1 with 8 atoms in the primitive cell, and ended within 0.03 Å of the higher symmetry of space group C2/m.", "The crystal lies 78 meV per atom above another structure of this formula, one from OQMD in space group I4/mcm.", "At its size, the gap in r²SCAN+rVV10 is typically 20 to 40% too narrow, by our tests, and can be under half the real one."]}, "run_times": {"this_property": ["r²SCAN single point (8 atoms, 4×4×4 k-mesh): 7 s on 4 vCPUs (AMD EPYC).", "r²SCAN single point (8 atoms, 216 k-points): 7 s on 16 vCPUs (AMD EPYC).", "r²SCAN single point with band energies, 2 runs (8 atoms, 150 k-points): 8 s (bands at 83 k-points) and 11 s (bands at 380 k-points) on 16 vCPUs (AMD EPYC).", "r²SCAN single point with band energies (8 atoms, 150 k-points, bands at 34 k-points): 15 s on 4 vCPUs (AMD EPYC).", "r²SCAN+SOC single point with band energies (8 atoms, 100 k-points, with a search for the band edges over many further k-points): 12 s on 16 vCPUs (Intel Xeon).", "Together these used 12 vCPU-minutes."]}}